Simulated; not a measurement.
{"material": "amorphous B₀.₈Si₀.₂O₀.₆₄N₀.₆₄ on GaAs", "family": "amorphous insulators on silicon, germanium and other cubic channels", "design": {"channel": "GaAs", "host": "B", "guest": "Si", "share": 0.2, "nitrogen": 0.5}, "what": "one periodic stack of amorphous B₀.₈Si₀.₂O₀.₆₄N₀.₆₄ and GaAs(001), with two interfaces", "formula": "Ga48As40B64N56O56Si16", "method": "A stack is periodic, with two abrupt interfaces on GaAs(001), and has no native oxide, interlayer, hydrogen or fixed charge. Both of the channel's faces end in Ga. The insulator has just enough extra anions to take the electrons of the faces' cut bonds. The insulator was melted and quenched between the faces by the learned potential PET-MAD, with every mass set to 25 u, under restraints that keep the channel whole, its back bonds free of anions, the anions apart and the film unpolarised. Then r²SCAN relaxed it for up to about eight steps at one k-point, with the channel's inner planes held, and lined up the two sides by the potentials at their atoms. The insulator's edges are medians over 6 cells of the glass alone, which PET-MAD quenched and r²SCAN relaxed. They are from PBE0 with 1/ε∞ of exact exchange, in one snapshot of PET-MAD's zero-point and 300 K vibrations. The channel's edges are HSE06's at r²SCAN's lattice, with the valence edge raised as spin–orbit coupling raises r²SCAN's. The code is our DFT code, but for the channel's lattice and spin–orbit shift and the glass's ε∞, which are VASP's.", "check_against_measurements": {"summary": "This method failed its check, against internal photoemission from one group on 12 channels and photoemission from seven groups on silicon. Between channels, a change in the insulator's conduction edge over the channel's valence edge was 0.68 eV off (root mean square), where 0.5 was allowed and predicting no change gives 0.70. A change of insulator was 0.69 eV off for electrons, against 0.64, and 0.87 for holes, against 0.92. Without silica, both were about twice as far off as predicting no change. Against internal photoemission, the conduction edges of insulators other than silica lay 0.5 eV too low on silicon, on average, and 0.5 eV too high on germanium. Barriers for holes were 0.7 eV too high on average, and Al₂O₃'s and HfO₂'s on silicon 0.9 to 2.3 eV too high. Nine of the alloy channels weren't compared, SiGe among them. The channel's gap, which the barrier for electrons subtracts, is unchecked, as are the density, the permittivity and the bonds.", "properties": {}}, "caveats": ["The potential feels no long-range field, and it sets where the ions near the interface end up, and so the interface's dipole. Melting eight pairs again in r²SCAN moved their mean barriers by up to 0.7 eV, and the standard errors leave that out.", "A stack has a gap if r²SCAN gives it over 0.3 eV at its one k-point. The others are averaged in, and the mean is unsound if they are the majority.", "By our own rule, a cell is partly crystallised if its cations' strongest Bragg peak is over half a perfect crystal's. Glassy ones have 0.15 to 0.4 of it, and some lie between.", "The hybrid's gaps of these glasses can miss those of real films by about 2 eV either way. Silica's is 9.9 eV against a measured 8.9 (Afanas'ev and Stesmans, 2000)."], "this_stack": {"electron_barrier_ev": null, "hole_barrier_ev": null, "r2scan_gap_at_one_k_point_ev": 0.074}, "mean_of_all_stacks": {"electron_barrier_ev": null, "hole_barrier_ev": null, "percent_with_a_gap": 20.0}, "partly_crystallised": false, "strongest_bragg_peak_of_the_cations": 0.128, "mean_atom_of_the_channel_faces": {"bonds_to_insulator_anions": 1.75, "bonds_to_insulator_cations": 0.0, "bonds_along_the_face": 0.125, "share_with_under_four_bonds": 0.25}, "largest_force_left_ev_angstrom": 0.092, "quench_ps": 14.1, "structure_from_learned_potential": {"lattice_angstrom": [[11.336, 0.0, 0.0], [0.0, 11.336, 0.0], [0.0, 0.0, 34.155]], "sites_fractional": [["Ga", 0.0112, 0.0222, 0.4265], ["Ga", 0.2474, 0.1988, 0.4182], ["Ga", 0.0198, 0.4686, 0.4175], ["Ga", 0.2585, 0.778, 0.4227], ["Ga", 0.4986, 0.983, 0.4047], ["Ga", 0.6869, 0.2097, 0.4155], ["Ga", 0.4597, 0.4901, 0.4045], ["Ga", 0.7749, 0.7594, 0.4149], ["As", 0.1485, 0.3637, 0.3741], ["As", 0.3718, 0.1125, 0.3684], ["As", 0.117, 0.8818, 0.3798], ["As", 0.3583, 0.6438, 0.3728], ["As", 0.6089, 0.3692, 0.3735], ["As", 0.8613, 0.1236, 0.3798], ["As", 0.6338, 0.8592, 0.3712], ["As", 0.8826, 0.6087, 0.3774], ["Ga", 0.9983, 0.2505, 0.3356], ["Ga", 0.2381, 0.9902, 0.3312], ["Ga", 0.9985, 0.7458, 0.3349], ["Ga", 0.2461, 0.5012, 0.3314], ["Ga", 0.4938, 0.2454, 0.3293], ["Ga", 0.7523, 0.0016, 0.3327], ["Ga", 0.4972, 0.7472, 0.3304], ["Ga", 0.7509, 0.5008, 0.3327], ["As", 0.125, 0.125, 0.2904], ["As", 0.375, 0.375, 0.2904], ["As", 0.125, 0.625, 0.2904], ["As", 0.375, 0.875, 0.2904], ["As", 0.625, 0.125, 0.2904], ["As", 0.875, 0.375, 0.2904], ["As", 0.625, 0.625, 0.2904], ["As", 0.875, 0.875, 0.2904], ["Ga", 0.0, 0.0, 0.2489], ["Ga", 0.25, 0.25, 0.2489], ["Ga", 0.0, 0.5, 0.2489], ["Ga", 0.25, 0.75, 0.2489], ["Ga", 0.5, 0.0, 0.2489], ["Ga", 0.75, 0.25, 0.2489], ["Ga", 0.5, 0.5, 0.2489], ["Ga", 0.75, 0.75, 0.2489], ["As", 0.125, 0.375, 0.2074], ["As", 0.375, 0.125, 0.2074], ["As", 0.125, 0.875, 0.2074], ["As", 0.375, 0.625, 0.2074], ["As", 0.625, 0.375, 0.2074], ["As", 0.875, 0.125, 0.2074], ["As", 0.625, 0.875, 0.2074], ["As", 0.875, 0.625, 0.2074], ["Ga", 0.0, 0.25, 0.166], ["Ga", 0.25, 0.0, 0.166], ["Ga", 0.0, 0.75, 0.166], ["Ga", 0.25, 0.5, 0.166], ["Ga", 0.5, 0.25, 0.166], ["Ga", 0.75, 0.0, 0.166], ["Ga", 0.5, 0.75, 0.166], ["Ga", 0.75, 0.5, 0.166], ["As", 0.125, 0.125, 0.1245], ["As", 0.375, 0.375, 0.1245], ["As", 0.125, 0.625, 0.1245], ["As", 0.375, 0.875, 0.1245], ["As", 0.625, 0.125, 0.1245], ["As", 0.875, 0.375, 0.1245], ["As", 0.625, 0.625, 0.1245], ["As", 0.875, 0.875, 0.1245], ["Ga", 0.0003, 0.0047, 0.0834], ["Ga", 0.257, 0.2443, 0.082], ["Ga", 0.9992, 0.5052, 0.0837], ["Ga", 0.2478, 0.7484, 0.0859], ["Ga", 0.5084, 0.9998, 0.082], ["Ga", 0.7496, 0.2511, 0.0814], ["Ga", 0.5073, 0.4898, 0.0828], ["Ga", 0.7465, 0.7527, 0.0817], ["As", 0.1277, 0.3802, 0.0441], ["As", 0.3889, 0.1241, 0.0386], ["As", 0.1307, 0.8771, 0.0448], ["As", 0.3827, 0.632, 0.0473], ["As", 0.6206, 0.3643, 0.0388], ["As", 0.8827, 0.1305, 0.0411], ["As", 0.6389, 0.8853, 0.0386], ["As", 0.874, 0.6261, 0.04], ["Ga", 0.981, 0.2851, 0.0027], ["Ga", 0.3139, 0.9415, 0.0131], ["Ga", 0.9688, 0.7931, 0.0083], ["Ga", 0.2703, 0.4986, 0.0097], ["Ga", 0.5439, 0.2018, 0.9899], ["Ga", 0.7756, 0.0097, 0.9918], ["Ga", 0.468, 0.7892, 0.008], ["Ga", 0.7432, 0.4972, 0.9998], ["Si", 0.604, 0.7951, 0.6121], ["O", 0.3527, 0.1585, 0.4602], ["N", 0.3246, 0.3642, 0.7652], ["O", 0.8868, 0.7371, 0.6472], ["N", 0.7065, 0.7102, 0.5885], ["B", 0.7527, 0.9886, 0.7811], ["B", 0.7028, 0.1482, 0.9261], ["N", 0.7712, 0.38, 0.5926], ["O", 0.1595, 0.4266, 0.6654], ["B", 0.3022, 0.4659, 0.8389], ["N", 0.4389, 0.3021, 0.7], ["Si", 0.7334, 0.0286, 0.6303], ["N", 0.0901, 0.1721, 0.4297], ["O", 0.3845, 0.4722, 0.451], ["B", 0.8946, 0.5229, 0.5163], ["B", 0.1226, 0.2988, 0.9312], ["O", 0.5219, 0.8898, 0.8325], ["O", 0.7746, 0.5361, 0.6398], ["B", 0.232, 0.5984, 0.8984], ["O", 0.4641, 0.1385, 0.5857], ["B", 0.7326, 0.0905, 0.8555], ["N", 0.6406, 0.7412, 0.6581], ["B", 0.4067, 0.8308, 0.71], ["N", 0.4127, 0.7732, 0.4985], ["B", 0.0207, 0.4767, 0.5784], ["N", 0.1554, 0.027, 0.8033], ["N", 0.6579, 0.9165, 0.7058], ["O", 0.4468, 0.5593, 0.5114], ["B", 0.9211, 0.1311, 0.8314], ["B", 0.6144, 0.8615, 0.7388], ["O", 0.8492, 0.8895, 0.4351], ["O", 0.7312, 0.324, 0.4654], ["Si", 0.7732, 0.2256, 0.6827], ["B", 0.7359, 0.58, 0.4663], ["N", 0.9704, 0.1507, 0.7926], ["B", 0.449, 0.4722, 0.484], ["O", 0.2564, 0.1987, 0.7023], ["B", 0.5603, 0.2564, 0.7059], ["O", 0.882, 0.1202, 0.545], ["B", 0.1831, 0.3835, 0.8671], ["O", 0.8943, 0.3696, 0.8846], ["B", 0.7438, 0.0064, 0.7096], ["O", 0.0501, 0.8249, 0.6765], ["O", 0.6256, 0.13, 0.5272], ["B", 0.4518, 0.0994, 0.4648], ["B", 0.2315, 0.9799, 0.6318], ["B", 0.9452, 0.9218, 0.8453], ["N", 0.2106, 0.6916, 0.9182], ["B", 0.6318, 0.3996, 0.4705], ["N", 0.7194, 0.1573, 0.5969], ["Si", 0.1366, 0.1383, 0.6853], ["O", 0.1903, 0.372, 0.5], ["O", 0.4627, 0.7833, 0.6045], ["O", 0.8469, 0.2642, 0.6437], ["B", 0.1597, 0.4646, 0.524], ["O", 0.8454, 0.9941, 0.6009], ["N", 0.2586, 0.0751, 0.603], ["Si", 0.657, 0.8701, 0.8241], ["N", 0.4457, 0.0876, 0.9032], ["O", 0.5486, 0.9003, 0.9156], ["B", 0.7619, 0.5913, 0.9139], ["N", 0.7717, 0.0767, 0.6759], ["Si", 0.9155, 0.1457, 0.7461], ["B", 0.8252, 0.0859, 0.5764], ["B", 0.8441, 0.3849, 0.466], ["N", 0.4872, 0.7395, 0.9563], ["Si", 0.4428, 0.6477, 0.8228], ["N", 0.2749, 0.8602, 0.6207], ["N", 0.2468, 0.7908, 0.546], ["O", 0.5608, 0.683, 0.7956], ["Si", 0.1548, 0.8828, 0.7019], ["O", 0.0163, 0.0342, 0.9262], ["B", 0.7796, 0.2698, 0.6106], ["N", 0.3374, 0.9726, 0.8428], ["B", 0.5953, 0.8668, 0.6698], ["O", 0.1147, 0.8596, 0.9479], ["B", 0.2236, 0.0184, 0.839], ["B", 0.5243, 0.1213, 0.7638], ["N", 0.6689, 0.0746, 0.8919], ["N", 0.969, 0.4636, 0.6176], ["O", 0.0728, 0.9243, 0.7388], ["N", 0.4507, 0.8592, 0.672], ["O", 0.1643, 0.2271, 0.7792], ["N", 0.9153, 0.9103, 0.9748], ["O", 0.4008, 0.1534, 0.6512], ["O", 0.632, 0.6139, 0.9885], ["Si", 0.5866, 0.1868, 0.5683], ["B", 0.8415, 0.4654, 0.6161], ["O", 0.1508, 0.5744, 0.5106], ["O", 0.3926, 0.8841, 0.4372], ["N", 0.7348, 0.0012, 0.8227], ["O", 0.1269, 0.3102, 0.8905], ["N", 0.8483, 0.267, 0.7246], ["O", 0.8395, 0.6561, 0.8924], ["B", 0.3626, 0.2152, 0.6838], ["B", 0.8456, 0.9443, 0.4707], ["O", 0.5306, 0.3736, 0.4882], ["O", 0.1013, 0.0415, 0.5524], ["N", 0.9556, 0.9972, 0.4814], ["B", 0.0148, 0.9346, 0.9489], ["N", 0.1374, 0.4375, 0.5657], ["O", 0.0993, 0.2288, 0.6506], ["Si", 0.0333, 0.495, 0.6626], ["O", 0.0896, 0.5902, 0.4429], ["N", 0.2087, 0.7411, 0.4735], ["O", 0.7213, 0.7679, 0.8488], ["O", 0.7375, 0.96, 0.4907], ["O", 0.7354, 0.6954, 0.4627], ["N", 0.2428, 0.4994, 0.8757], ["B", 0.1461, 0.6313, 0.4748], ["N", 0.2821, 0.82, 0.7246], ["N", 0.5846, 0.1818, 0.7372], ["Si", 0.76, 0.6783, 0.6369], ["O", 0.5869, 0.7034, 0.5314], ["B", 0.1897, 0.1111, 0.569], ["N", 0.0537, 0.2101, 0.4997], ["O", 0.4377, 0.2808, 0.9603], ["O", 0.0303, 0.1315, 0.717], ["B", 0.4083, 0.3698, 0.7328], ["B", 0.1005, 0.1361, 0.7923], ["O", 0.6528, 0.5205, 0.5555], ["B", 0.9999, 0.729, 0.661], ["N", 0.9436, 0.5237, 0.5495], ["B", 0.2024, 0.332, 0.5783], ["B", 0.3311, 0.3296, 0.9567], ["B", 0.8229, 0.7557, 0.8707], ["N", 0.3643, 0.7181, 0.7857], ["N", 0.2054, 0.2303, 0.5531], ["B", 0.4821, 0.678, 0.5131], ["B", 0.3738, 0.1285, 0.613], ["Si", 0.8703, 0.3615, 0.9354], ["N", 0.8319, 0.5065, 0.482], ["O", 0.8025, 0.5032, 0.9379], ["B", 0.6669, 0.4122, 0.5713], ["N", 0.9501, 0.3425, 0.4511], ["O", 0.2276, 0.2667, 0.9492], ["B", 0.826, 0.2706, 0.8806], ["N", 0.9531, 0.4646, 0.7025], ["N", 0.3288, 0.8789, 0.9257], ["N", 0.2301, 0.3671, 0.8283], ["O", 0.1685, 0.786, 0.788], ["B", 0.029, 0.2424, 0.4582], ["B", 0.5485, 0.021, 0.9029], ["O", 0.5809, 0.3287, 0.566], ["N", 0.4017, 0.504, 0.8176], ["B", 0.9055, 0.371, 0.7155], ["N", 0.6651, 0.1116, 0.966], ["Si", 0.6189, 0.0371, 0.4909], ["N", 0.8155, 0.187, 0.8486], ["O", 0.9654, 0.8785, 0.8079], ["N", 0.1836, 0.0428, 0.8795], ["N", 0.9751, 0.04, 0.8567], ["O", 0.2518, 0.3239, 0.6149], ["B", 0.454, 0.8368, 0.9302], ["B", 0.26, 0.8238, 0.5812], ["B", 0.2694, 0.7736, 0.7658], ["O", 0.6858, 0.8744, 0.7742], ["B", 0.1518, 0.2658, 0.5164], ["O", 0.3179, 0.4507, 0.9631], ["B", 0.2824, 0.7668, 0.5072], ["O", 0.8403, 0.3658, 0.9866], ["B", 0.1702, 0.3268, 0.6444], ["B", 0.2171, 0.8095, 0.9301], ["N", 0.6223, 0.9363, 0.6298], ["B", 0.2384, 0.3139, 0.7902], ["N", 0.503, 0.807, 0.7387], ["B", 0.6526, 0.6409, 0.5582], ["N", 0.183, 0.0006, 0.6701], ["N", 0.5773, 0.1087, 0.4461], ["B", 0.4055, 0.4511, 0.7798], ["O", 0.639, 0.5126, 0.4548], ["Si", 0.0018, 0.0826, 0.5191], ["B", 0.4422, 0.979, 0.8195], ["O", 0.6462, 0.2882, 0.6788], ["Si", 0.3306, 0.0024, 0.8936], ["N", 0.8054, 0.0365, 0.7469], ["N", 0.6376, 0.6267, 0.9168], ["B", 0.0622, 0.0441, 0.8889], ["N", 0.4594, 0.6737, 0.8698], ["O", 0.4806, 0.4627, 0.748], ["N", 0.4725, 0.0565, 0.7899], ["O", 0.9062, 0.8416, 0.8728], ["B", 0.4791, 0.7345, 0.7704], ["B", 0.3952, 0.8327, 0.6346], ["N", 0.0129, 0.3124, 0.9499], ["B", 0.585, 0.6598, 0.9555], ["Si", 0.0891, 0.9039, 0.7849], ["B", 0.43, 0.881, 0.477], ["B", 0.5535, 0.6519, 0.8896], ["N", 0.7746, 0.2491, 0.9187], ["N", 0.4739, 0.9926, 0.4912], ["O", 0.0691, 0.632, 0.6612]]}, "structure_after_r2scan": {"lattice_angstrom": [[11.336, 0.0, 0.0], [0.0, 11.336, 0.0], [0.0, 0.0, 34.155]], "sites_fractional": [["Ga", 0.0159, 0.027, 0.4255], ["Ga", 0.2528, 0.2067, 0.4168], ["Ga", 0.0233, 0.4745, 0.4163], ["Ga", 0.2661, 0.7809, 0.42], ["Ga", 0.5054, 0.9903, 0.4037], ["Ga", 0.6956, 0.2184, 0.4148], ["Ga", 0.4687, 0.4972, 0.4034], ["Ga", 0.7831, 0.7654, 0.4134], ["As", 0.1516, 0.3674, 0.3734], ["As", 0.3744, 0.115, 0.3674], ["As", 0.1208, 0.8855, 0.3793], ["As", 0.3644, 0.6471, 0.3713], ["As", 0.613, 0.3722, 0.3723], ["As", 0.8656, 0.1285, 0.379], ["As", 0.6383, 0.8639, 0.3708], ["As", 0.8859, 0.6114, 0.3761], ["Ga", 0.0006, 0.2531, 0.3356], ["Ga", 0.24, 0.9913, 0.3308], ["Ga", 0.0023, 0.7494, 0.3348], ["Ga", 0.2503, 0.5039, 0.3311], ["Ga", 0.496, 0.2477, 0.3292], ["Ga", 0.7557, 0.0052, 0.3324], ["Ga", 0.5024, 0.7517, 0.33], ["Ga", 0.7527, 0.503, 0.3325], ["As", 0.125, 0.125, 0.2904], ["As", 0.375, 0.375, 0.2904], ["As", 0.125, 0.625, 0.2904], ["As", 0.375, 0.875, 0.2904], ["As", 0.625, 0.125, 0.2904], ["As", 0.875, 0.375, 0.2904], ["As", 0.625, 0.625, 0.2904], ["As", 0.875, 0.875, 0.2904], ["Ga", 0.0, 0.0, 0.2489], ["Ga", 0.25, 0.25, 0.2489], ["Ga", 0.0, 0.5, 0.2489], ["Ga", 0.25, 0.75, 0.2489], ["Ga", 0.5, 0.0, 0.2489], ["Ga", 0.75, 0.25, 0.2489], ["Ga", 0.5, 0.5, 0.2489], ["Ga", 0.75, 0.75, 0.2489], ["As", 0.125, 0.375, 0.2074], ["As", 0.375, 0.125, 0.2074], ["As", 0.125, 0.875, 0.2074], ["As", 0.375, 0.625, 0.2074], ["As", 0.625, 0.375, 0.2074], ["As", 0.875, 0.125, 0.2074], ["As", 0.625, 0.875, 0.2074], ["As", 0.875, 0.625, 0.2074], ["Ga", 0.0, 0.25, 0.166], ["Ga", 0.25, 0.0, 0.166], ["Ga", 0.0, 0.75, 0.166], ["Ga", 0.25, 0.5, 0.166], ["Ga", 0.5, 0.25, 0.166], ["Ga", 0.75, 0.0, 0.166], ["Ga", 0.5, 0.75, 0.166], ["Ga", 0.75, 0.5, 0.166], ["As", 0.125, 0.125, 0.1245], ["As", 0.375, 0.375, 0.1245], ["As", 0.125, 0.625, 0.1245], ["As", 0.375, 0.875, 0.1245], ["As", 0.625, 0.125, 0.1245], ["As", 0.875, 0.375, 0.1245], ["As", 0.625, 0.625, 0.1245], ["As", 0.875, 0.875, 0.1245], ["Ga", 0.0, 0.0027, 0.083], ["Ga", 0.2557, 0.2452, 0.0819], ["Ga", 0.9996, 0.5033, 0.0834], ["Ga", 0.2471, 0.7488, 0.0856], ["Ga", 0.5093, 0.9972, 0.0822], ["Ga", 0.749, 0.2487, 0.0813], ["Ga", 0.5056, 0.49, 0.0824], ["Ga", 0.7491, 0.7484, 0.0812], ["As", 0.1216, 0.3746, 0.0431], ["As", 0.3892, 0.1226, 0.0392], ["As", 0.1287, 0.8751, 0.0435], ["As", 0.377, 0.6282, 0.0464], ["As", 0.6166, 0.3597, 0.0385], ["As", 0.8765, 0.1231, 0.0404], ["As", 0.6368, 0.8793, 0.0382], ["As", 0.8724, 0.6182, 0.0388], ["Ga", 0.9732, 0.2771, 0.0019], ["Ga", 0.3139, 0.9398, 0.0129], ["Ga", 0.9679, 0.7851, 0.0074], ["Ga", 0.2633, 0.4942, 0.0086], ["Ga", 0.543, 0.1954, 0.9894], ["Ga", 0.7711, 0.9972, 0.9904], ["Ga", 0.4679, 0.7792, 0.0067], ["Ga", 0.7402, 0.4881, 0.9975], ["Si", 0.6075, 0.7973, 0.6085], ["O", 0.3622, 0.1714, 0.4578], ["N", 0.316, 0.3587, 0.7658], ["O", 0.8911, 0.7307, 0.6435], ["N", 0.7102, 0.7129, 0.5851], ["B", 0.749, 0.9752, 0.779], ["B", 0.6933, 0.1332, 0.9237], ["N", 0.7762, 0.3812, 0.5886], ["O", 0.1274, 0.4062, 0.6734], ["B", 0.3045, 0.4557, 0.8413], ["N", 0.4318, 0.3024, 0.7003], ["Si", 0.7315, 0.0319, 0.6285], ["N", 0.0952, 0.1774, 0.4278], ["O", 0.3895, 0.4819, 0.4489], ["B", 0.8985, 0.5342, 0.5163], ["B", 0.1175, 0.2855, 0.9323], ["O", 0.5204, 0.8826, 0.8317], ["O", 0.7656, 0.536, 0.6354], ["B", 0.2363, 0.5778, 0.9034], ["O", 0.4639, 0.1482, 0.5834], ["B", 0.7268, 0.0692, 0.8535], ["N", 0.6438, 0.7439, 0.6545], ["B", 0.4066, 0.8216, 0.7054], ["N", 0.4195, 0.7777, 0.4946], ["B", 0.0202, 0.4904, 0.5792], ["N", 0.1472, 0.0033, 0.7975], ["N", 0.653, 0.9148, 0.7028], ["O", 0.45, 0.5661, 0.5097], ["B", 0.9164, 0.1106, 0.8291], ["B", 0.6122, 0.8518, 0.7346], ["O", 0.8573, 0.8973, 0.4323], ["O", 0.7374, 0.3326, 0.4628], ["Si", 0.7678, 0.2252, 0.6824], ["B", 0.7452, 0.5871, 0.4649], ["N", 0.968, 0.1402, 0.7915], ["B", 0.4538, 0.4801, 0.4822], ["O", 0.247, 0.2031, 0.6984], ["B", 0.5518, 0.2546, 0.7053], ["O", 0.8823, 0.1286, 0.5436], ["B", 0.1904, 0.3655, 0.8698], ["O", 0.8898, 0.3493, 0.8828], ["B", 0.7385, 0.0042, 0.7078], ["O", 0.0684, 0.8212, 0.662], ["O", 0.6281, 0.133, 0.5254], ["B", 0.4583, 0.1087, 0.4627], ["B", 0.2354, 0.9849, 0.6292], ["B", 0.9399, 0.8954, 0.8381], ["N", 0.2109, 0.6684, 0.9246], ["B", 0.6391, 0.41, 0.4677], ["N", 0.7187, 0.162, 0.5952], ["Si", 0.1304, 0.1315, 0.6838], ["O", 0.1884, 0.3812, 0.4996], ["O", 0.4669, 0.7838, 0.6002], ["O", 0.8375, 0.2721, 0.6437], ["B", 0.1569, 0.4752, 0.5232], ["O", 0.8465, 0.0012, 0.5994], ["N", 0.2598, 0.0834, 0.6012], ["Si", 0.6506, 0.8471, 0.8194], ["N", 0.4339, 0.0636, 0.9005], ["O", 0.5405, 0.8865, 0.9157], ["B", 0.7517, 0.5732, 0.9106], ["N", 0.7673, 0.0773, 0.6745], ["Si", 0.9114, 0.1382, 0.7455], ["B", 0.8261, 0.0932, 0.5752], ["B", 0.8509, 0.3923, 0.4652], ["N", 0.4793, 0.7247, 0.9552], ["Si", 0.4342, 0.6481, 0.8214], ["N", 0.2812, 0.8681, 0.6161], ["N", 0.2528, 0.7941, 0.5421], ["O", 0.5568, 0.6877, 0.7953], ["Si", 0.1569, 0.8733, 0.6951], ["O", 0.0079, 0.013, 0.9221], ["B", 0.7779, 0.2749, 0.6092], ["N", 0.3306, 0.9543, 0.8385], ["B", 0.5935, 0.8662, 0.6666], ["O", 0.105, 0.8411, 0.9477], ["B", 0.2133, 0.9936, 0.8336], ["B", 0.512, 0.1064, 0.7603], ["N", 0.6577, 0.0586, 0.8895], ["N", 0.9667, 0.4705, 0.6179], ["O", 0.0634, 0.9003, 0.7305], ["N", 0.4512, 0.8569, 0.6681], ["O", 0.1691, 0.2092, 0.7827], ["N", 0.9087, 0.9, 0.9737], ["O", 0.4012, 0.1628, 0.6491], ["O", 0.6315, 0.6062, 0.9865], ["Si", 0.5879, 0.1928, 0.5663], ["B", 0.8394, 0.4682, 0.6134], ["O", 0.1459, 0.5832, 0.5079], ["O", 0.3977, 0.8904, 0.4341], ["N", 0.7289, 0.9812, 0.8205], ["O", 0.1296, 0.292, 0.8918], ["N", 0.843, 0.2601, 0.7248], ["O", 0.8307, 0.6308, 0.8877], ["B", 0.3557, 0.2196, 0.6819], ["B", 0.8498, 0.9505, 0.4685], ["O", 0.5376, 0.384, 0.4849], ["O", 0.102, 0.0496, 0.5512], ["N", 0.9574, 0.0054, 0.48], ["B", 0.0069, 0.9196, 0.9472], ["N", 0.1347, 0.4508, 0.5646], ["O", 0.0824, 0.2143, 0.6483], ["Si", 0.0136, 0.4905, 0.6664], ["O", 0.0904, 0.601, 0.4395], ["N", 0.2151, 0.7448, 0.4702], ["O", 0.7174, 0.748, 0.8447], ["O", 0.7399, 0.9628, 0.4873], ["O", 0.7477, 0.7026, 0.4612], ["N", 0.2499, 0.4813, 0.8796], ["B", 0.1469, 0.6388, 0.4721], ["N", 0.2817, 0.8092, 0.7192], ["N", 0.5708, 0.1733, 0.7352], ["Si", 0.7609, 0.6786, 0.6338], ["O", 0.5962, 0.7082, 0.5269], ["B", 0.1878, 0.1213, 0.5687], ["N", 0.0568, 0.2155, 0.4979], ["O", 0.4308, 0.2523, 0.9569], ["O", 0.0281, 0.1204, 0.717], ["B", 0.3976, 0.369, 0.7332], ["B", 0.0974, 0.1187, 0.7906], ["O", 0.6606, 0.524, 0.5506], ["B", 0.0031, 0.7228, 0.6582], ["N", 0.9418, 0.538, 0.5504], ["B", 0.1914, 0.3436, 0.5793], ["B", 0.3295, 0.3132, 0.9585], ["B", 0.8204, 0.7301, 0.8652], ["N", 0.3614, 0.7156, 0.7823], ["N", 0.1986, 0.2423, 0.5539], ["B", 0.4891, 0.6842, 0.5102], ["B", 0.374, 0.1365, 0.6112], ["Si", 0.8618, 0.345, 0.9334], ["N", 0.8388, 0.5126, 0.4815], ["O", 0.7907, 0.485, 0.9348], ["B", 0.6733, 0.4159, 0.567], ["N", 0.9548, 0.3473, 0.4491], ["O", 0.2193, 0.2605, 0.9532], ["B", 0.8208, 0.2508, 0.8786], ["N", 0.9146, 0.4703, 0.7023], ["N", 0.3196, 0.8616, 0.9233], ["N", 0.2366, 0.3531, 0.8309], ["O", 0.1605, 0.7673, 0.7805], ["B", 0.0338, 0.2482, 0.4567], ["B", 0.5419, 0.0017, 0.9009], ["O", 0.5851, 0.3341, 0.5615], ["N", 0.3938, 0.504, 0.8171], ["B", 0.8865, 0.3714, 0.7175], ["N", 0.6566, 0.0967, 0.964], ["Si", 0.6236, 0.0423, 0.4888], ["N", 0.812, 0.164, 0.8476], ["O", 0.9533, 0.8608, 0.7992], ["N", 0.1726, 0.0157, 0.8743], ["N", 0.9666, 0.0114, 0.8518], ["O", 0.225, 0.3369, 0.6176], ["B", 0.4453, 0.8212, 0.9296], ["B", 0.2658, 0.8309, 0.577], ["B", 0.2652, 0.7625, 0.7602], ["O", 0.6821, 0.8616, 0.77], ["B", 0.1498, 0.2758, 0.5164], ["O", 0.333, 0.4328, 0.9671], ["B", 0.2884, 0.7703, 0.5037], ["O", 0.831, 0.3529, 0.9848], ["B", 0.1445, 0.3197, 0.6467], ["B", 0.2093, 0.7902, 0.9317], ["N", 0.6218, 0.9389, 0.6261], ["B", 0.2384, 0.3013, 0.7926], ["N", 0.5027, 0.7931, 0.7337], ["B", 0.6596, 0.6447, 0.5543], ["N", 0.1882, 0.9997, 0.6678], ["N", 0.585, 0.1161, 0.4438], ["B", 0.3925, 0.4513, 0.7794], ["O", 0.6495, 0.5214, 0.4509], ["Si", 0.0028, 0.09, 0.5183], ["B", 0.4372, 0.9608, 0.8161], ["O", 0.6398, 0.2875, 0.6795], ["Si", 0.3175, 0.9779, 0.889], ["N", 0.7996, 0.03, 0.7453], ["N", 0.6287, 0.6132, 0.9145], ["B", 0.0507, 0.017, 0.8845], ["N", 0.4509, 0.6738, 0.8685], ["O", 0.4638, 0.4682, 0.7468], ["N", 0.4626, 0.0331, 0.7845], ["O", 0.9113, 0.8073, 0.8644], ["B", 0.4763, 0.7301, 0.7673], ["B", 0.399, 0.8348, 0.6301], ["N", 0.0047, 0.2982, 0.9489], ["B", 0.5793, 0.647, 0.9536], ["Si", 0.0788, 0.8837, 0.7771], ["B", 0.4358, 0.8862, 0.474], ["B", 0.5442, 0.6442, 0.8878], ["N", 0.7648, 0.2332, 0.9166], ["N", 0.4784, 0.9985, 0.4877], ["O", 0.0603, 0.6241, 0.6697]]}, "definitions": "The barrier for holes is the channel's valence edge less the insulator's, and that for electrons is the insulator's conduction edge less the channel's. By our own rule, the glass's valence edge passes over one filled level for every 20 anions, which in oxides usually puts it 0.2 to 0.7 eV under the highest, and with nitrogen can put it further. Its conduction edge passes over up to as many empty levels that are spread over fewer than ten atoms.", "notes_on_the_results": {"why_null": "Most of this design's stacks have no gap, so charge can cross their interfaces and pin the line-up. The mean barriers are left null, as are those of each stack with no gap."}, "run_times": ["r²SCAN and HSE06 on the channel's crystal in our DFT code (8 atoms): 46 s on 16 vCPUs (Intel Xeon).", "melt, quench and vibrations of the glass with PET-MAD, 6 runs (139 atoms): 1,446 to 3,220 s each on 4 vCPUs (AMD EPYC, Intel Xeon).", "r²SCAN relaxation of the glass in our DFT code, 6 runs (139 atoms): 175 to 737 s each on 16 vCPUs (AMD EPYC, Intel Xeon).", "levels of the glass in our DFT code, once with HSE06 and twice with dielectric-dependent PBE0, 6 runs (139 atoms): 303 to 923 s each on 16 vCPUs (AMD EPYC, Intel Xeon).", "melt and quench of the insulator on the channel with PET-MAD, 10 runs (280 atoms): 1,276 to 3,582 s each on 16 vCPUs (AMD EPYC).", "r²SCAN relaxation of the stack in our DFT code, 10 runs (280 atoms): 317 to 791 s each on 16 vCPUs (AMD EPYC, Intel Xeon)."]}